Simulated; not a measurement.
{"formula": "Sr2Ni4GeSb3", "space_group": "P-4m2", "property": "Mössbauer parameters", "of": {"nucleus": "121Sb"}, "method": {"name": "r²SCAN", "program": "dft", "known_error": "In our tests its isomer shifts missed 16 measured ones by 0.5 mm/s on average, and its quadrupole couplings missed 83 measured ones of various elements, three of them Sb's, by 10% in the median."}, "notes": ["The parameters are for atoms at rest. Velocities are for the γ ray of 37.13 keV. The coupling is eQVzz, for the ground level's tabulated quadrupole moment Q of −543 mb (Stone, IAEA, INDC(NDS)-0833, 2021). A site's number counts its element's sites in the structure's order.", "The isomer shift is against InSb, from the density at the nucleus by a straight line that is fitted to the measured shifts of 16 sites. In our tests that line put InSb itself at +0.47 mm/s, and not at zero. How well it ranks similar crystals hasn't been tested.", "Spin–orbit coupling is left out, which can move the gradients at and beside Sb. In our tests it moved some heavy elements' by next to nothing, and Bi's in Bi₂Se₃ by over half."], "values": {"sites": {"Sb1": {"isomer_shift_mm_per_s": 1.13, "quadrupole_coupling_mm_per_s": 8.1, "Vzz_1e21_V_per_m2": -18.5, "asymmetry": 0, "Vzz_axis": "along c"}, "Sb2": {"isomer_shift_mm_per_s": 1.81, "quadrupole_coupling_mm_per_s": -1.66, "Vzz_1e21_V_per_m2": 3.78, "asymmetry": 0.28, "Vzz_axis": "along c (towards a neighbouring Ni)"}}, "mean_isomer_shift_mm_per_s": 1.59}, "structure": {"cell": {"a": 4.4, "c": 10.196}, "sites": [["Sr", "2g", 0, 0.5, 0.25], ["Ni", "1a", 0, 0, 0], ["Ni", "1b", 0.5, 0.5, 0], ["Ni", "2g", 0, 0.5, 0.6176], ["Ge", "1c", 0.5, 0.5, 0.5], ["Sb", "1d", 0, 0, 0.5], ["Sb", "2g", 0, 0.5, 0.872]], "relaxed_in": "r²SCAN", "starting_structure": "a calculated one from the Alexandria database"}, "ground_state": {"method": "r²SCAN", "program": "dft", "energy_above_hull_meV_per_atom": 57, "magnetic_order": "none"}, "notes_on_the_results": {"notes": ["By Löwdin's projections, Sb1's valence shell holds 1.52 s and 3.48 p electrons, of which the p orbital along the axis of Vzz holds 1.31 electrons, and the two across it 1.08 each on average; Sb2's valence shell holds 1.51 s and 3.75 p electrons, of which the p orbital along the axis of Vzz holds 1.22 electrons, and the two across it 1.26 each on average. These counts move charge from anions to cations, so they compare only between sites with like neighbours, and to about 0.03 electron. In our tests such counts followed large changes of a gradient, but not always those of about 10%. In a few test crystals an s electron was worth about −19 mm/s of shift, and a p electron +1."]}, "run_times": {"this_property": ["r²SCAN single point with electric field gradients, 2 runs (10 atoms): 24 s (968 k-points) and 41 s (2,028 k-points) on 16 vCPUs (AMD EPYC).", "r²SCAN single point (10 atoms, 432 k-points): 57 s on 4 vCPUs (AMD EPYC).", "Together these used 21 vCPU-minutes."]}}